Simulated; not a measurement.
{"material": "amorphous SiO₂/largely crystalline HfO₂ with an oxide layer of 50% Sc and 50% W", "family": "dipole layers between amorphous silica and largely crystalline hafnia", "design": {"dopant": "W", "codopant": "Sc", "share": 50}, "added_cations_1e14_per_cm2": {"Sc": 3.63, "W": 3.63}, "method": "Learned potentials made this structure. NEP89 quenched the two films, and PET-MAD relaxed them, and then, with every mass set to 25 u, melted the middle of the stack at 5000 K, held it at 3200 K for 4.5 ps, cooled it to 1400 K in 9 ps and then to 100 K, and relaxed it. r²SCAN at 500 eV (PAW, Γ point, dipole correction) then relaxed it for up to 12 steps, towards 0.12 eV/Å. Atoms tagged 0 stayed where the potentials put them, and those tagged 2 moved as one body. The undoped stacks' and crystalline oxides' values were calculated beforehand in the DFT code, with the same PAW files. A threshold shift is the vacuum step of a blank, which is the same stack with a layer of HfO₂, less this stack's.", "check_against_measurements": "This method missed its check: for six elements, differences between mean shifts were 0.32 V off, where 0.25 was allowed and predicting no change gives 0.44. That supports a large change's direction, and not its size. The other quantities are unchecked. Measured with Sc alone, in other stacks: −0.05 V for a whole film of its oxide, with fixed charge taken out (Adachi et al., ECS Transactions 11(4), 157, 2007). No measured shift was compared for W.", "limits": "There is no silicon channel, gate metal or fixed charge, and the layer was put at the interface by hand. The potentials have no explicit long-range electrostatics. PET-MAD's energies favour large dipoles more than r²SCAN's do, so it probably exaggerates differences between layers. The slab's free faces can set its gap. The melt's height is fixed by an assumed volume for each oxide, which the added thickness mostly repeats.", "note": "This is one small glass. Its step scatters from glass to glass by 0.6 to 1.2 V, depending on the layer, so only the mean of many is a prediction. A state's shares are as the DFT code divides it among the atoms, and another division would give other shares.", "zero_of_the_shifts": "The blank only adds HfO₂ to HfO₂, which should shift nothing, yet its vacuum step lies 0.26 ± 0.05 V from that of the stack with no layer, for an unknown cause. So the zero of these shifts is unsure by about that much, and those from the blank were mostly more negative than the measured ones. This layer's mean shift is negative from the blank and positive from the stack with no layer, so the calculation doesn't show which way it moves a threshold.", "threshold_shift_of_all_cells_V": {"mean": -0.121, "standard_error": 0.074, "cells": 128, "mean_from_the_stack_with_no_layer": 0.144}, "r2SCAN": {"vacuum_step_hafnia_less_silica_eV": -0.127, "slab_gap_eV": 2.201, "highest_filled_state_shares": {"Si": 0.0, "O": 0.96, "Hf": 0.04, "Sc": 0.0, "W": 0.0}, "lowest_empty_state_shares": {"Si": 0.01, "O": 0.38, "Hf": 0.03, "Sc": 0.02, "W": 0.57}, "threshold_shift_V": -1.352, "largest_force_left_eV_per_angstrom": 0.098, "dopants": {"Sc": {"effective_coordination_number": 5.03, "oxygen_bond_angstrom": 2.09, "share_of_its_oxygens_on_Si": 0.47, "share_of_its_oxygens_on_Hf": 0.47}, "W": {"effective_coordination_number": 4.08, "oxygen_bond_angstrom": 1.801, "share_of_its_oxygens_on_Si": 0.24, "share_of_its_oxygens_on_Hf": 0.47}}, "Si_O_Si_bridges": 43, "oxygens_on_one_Si": 10, "O_O_bonds": 0}, "structure_from_the_learned_potentials": {"cell_angstrom": [10.5, 10.5, 30.0], "elements": "Si O Si O O O O O O Si O O Si O O O Si O O O Si O O O Si O O O O O Si O Si Si Si Si Si Si O O O O O Si Si O O O Si O O Si O Si Si O O Si O Si O O O O Si O O O O O Si O O Hf O O O O O O O O Hf Hf O Hf O O Hf O O O O O O O O O Hf Hf Hf Hf Hf Hf Hf O Hf O O O O O Hf Hf Hf Hf O O O Hf O O O Hf O O O Hf O O O O O Hf Hf O O O O Hf O Hf O O Sc O O O Sc O O W O O O O Sc O O O O O O W W O O Sc O W", "tags": "00101001100001000111111100000101000011100011011011010110011001000110111021122122111211212121211222121211122111121121221122221122221212211212122111111111111111111111111111", "positions_angstrom": [[4.132, 8.754, 6.056], [2.688, 8.373, 5.355], [8.797, 9.752, 12.684], [7.721, 10.191, 6.418], [7.679, 8.657, 12.243], [3.812, 10.216, 6.664], [1.936, 1.716, 6.175], [4.683, 1.688, 10.245], [2.331, 8.083, 12.127], [5.612, 3.394, 6.768], [0.353, 2.418, 8.265], [10.269, 0.332, 6.771], [8.254, 7.881, 8.592], [9.485, 2.806, 10.458], [8.756, 3.938, 8.027], [3.432, 5.638, 8.475], [9.342, 2.672, 8.858], [2.228, 2.155, 10.961], [2.634, 5.044, 14.99], [6.798, 2.847, 10.844], [2.204, 6.426, 11.898], [4.761, 4.353, 10.574], [8.23, 2.74, 12.878], [1.682, 6.25, 10.353], [0.407, 1.832, 6.726], [3.043, 1.366, 8.444], [9.001, 9.326, 8.575], [4.945, 4.82, 6.345], [0.233, 7.231, 5.676], [1.147, 5.804, 12.932], [9.237, 6.753, 6.115], [3.597, 7.844, 9.885], [8.638, 3.799, 6.4], [2.546, 6.866, 9.1], [3.883, 5.871, 6.92], [1.753, 7.31, 6.202], [1.119, 5.671, 14.575], [6.615, 2.802, 12.489], [4.666, 9.349, 11.968], [9.83, 2.774, 5.899], [2.514, 5.866, 6.024], [5.71, 3.415, 8.373], [0.213, 1.98, 12.69], [1.884, 1.771, 12.486], [7.04, 8.724, 6.198], [5.991, 4.324, 12.891], [3.884, 1.477, 15.345], [8.46, 1.379, 8.38], [5.481, 3.059, 9.924], [10.235, 9.145, 12.938], [4.424, 7.41, 6.944], [7.516, 7.18, 11.602], [5.634, 8.903, 5.394], [5.111, 5.295, 11.834], [9.265, 2.01, 11.839], [9.16, 6.843, 7.738], [8.917, 5.226, 5.687], [3.164, 1.202, 10.007], [8.086, 7.274, 10.082], [3.354, 1.25, 6.876], [6.888, 8.104, 7.72], [8.227, 6.132, 12.691], [7.098, 3.296, 6.103], [4.581, 2.198, 6.364], [8.854, 0.055, 7.53], [2.425, 0.333, 12.914], [2.336, 2.827, 13.67], [1.863, 7.658, 7.822], [6.013, 6.59, 11.485], [3.655, 5.81, 12.299], [3.422, 8.914, 11.097], [8.114, 7.74, 5.452], [9.186, 1.699, 24.591], [3.912, 3.445, 20.468], [7.027, 1.112, 16.303], [6.377, 1.697, 24.641], [9.187, 5.201, 24.589], [8.518, 7.011, 18.431], [1.447, 3.448, 22.83], [3.942, 8.698, 24.592], [0.864, 7.166, 15.136], [0.383, 7.382, 19.407], [9.905, 7.463, 17.086], [10.481, 10.446, 24.218], [9.176, 0.598, 18.624], [1.313, 1.822, 19.564], [3.937, 1.704, 24.587], [1.927, 2.919, 16.38], [7.814, 1.698, 23.118], [5.153, 2.761, 19.076], [3.978, 6.947, 22.632], [2.843, 8.487, 20.888], [9.193, 8.7, 24.592], [3.627, 9.137, 17.718], [2.849, 6.799, 18.856], [3.934, 5.201, 24.593], [6.376, 5.197, 24.642], [3.972, 3.455, 22.632], [9.369, 3.958, 17.059], [5.231, 6.948, 24.218], [5.886, 4.318, 18.21], [2.566, 5.199, 23.116], [9.019, 3.456, 20.448], [9.046, 6.86, 20.373], [3.965, 6.815, 20.572], [6.697, 3.448, 22.829], [10.484, 6.948, 24.214], [0.8, 8.908, 17.304], [3.199, 9.28, 14.876], [7.926, 1.756, 20.959], [10.395, 1.952, 20.896], [9.223, 3.447, 22.635], [1.292, 5.313, 19.17], [1.784, 8.813, 19.171], [7.814, 5.198, 23.118], [2.786, 0.061, 16.279], [9.226, 10.447, 22.634], [1.128, 5.199, 24.639], [7.938, 5.208, 20.972], [9.217, 0.147, 20.525], [1.127, 1.697, 24.645], [6.383, 8.7, 24.644], [6.7, 10.447, 22.826], [5.226, 3.448, 24.216], [5.112, 5.18, 19.856], [8.886, 9.297, 16.407], [6.702, 6.95, 22.831], [5.234, 10.446, 24.216], [1.45, 10.449, 22.83], [3.977, 10.445, 22.635], [0.71, 10.172, 20.117], [9.227, 6.95, 22.632], [10.385, 5.154, 20.523], [2.569, 8.699, 23.118], [2.563, 1.699, 23.119], [2.43, 3.591, 19.078], [2.734, 5.217, 20.992], [1.453, 6.95, 22.824], [8.688, 6.872, 15.455], [10.477, 3.447, 24.218], [2.792, 1.801, 20.914], [7.819, 8.698, 23.119], [1.134, 8.697, 24.641], [8.398, 8.741, 20.877], [4.543, 0.024, 13.54], [8.311, 10.49, 14.08], [5.455, 7.988, 19.608], [6.415, 8.986, 17.158], [0.42, 2.415, 14.801], [6.121, 6.511, 14.63], [10.394, 3.309, 18.734], [7.339, 10.083, 15.628], [0.054, 4.463, 14.967], [5.36, 6.347, 17.364], [0.182, 5.544, 17.41], [7.755, 4.36, 15.606], [10.234, 0.242, 17.086], [5.902, 9.558, 14.709], [2.766, 10.186, 10.338], [1.031, 0.383, 15.286], [4.645, 3.85, 16.485], [7.853, 3.946, 18.432], [1.755, 0.662, 17.96], [7.66, 5.806, 14.492], [5.132, 8.033, 17.875], [5.683, 1.665, 13.078], [8.834, 0.477, 11.589], [1.414, 9.055, 13.927], [9.699, 2.169, 16.27], [3.313, 3.337, 15.425]]}, "structure_after_r2SCAN": {"cell_angstrom": [10.5, 10.5, 30.0], "elements": "Si O Si O O O O O O Si O O Si O O O Si O O O Si O O O Si O O O O O Si O Si Si Si Si Si Si O O O O O Si Si O O O Si O O Si O Si Si O O Si O Si O O O O Si O O O O O Si O O Hf O O O O O O O O Hf Hf O Hf O O Hf O O O O O O O O O Hf Hf Hf Hf Hf Hf Hf O Hf O O O O O Hf Hf Hf Hf O O O Hf O O O Hf O O O Hf O O O O O Hf Hf O O O O Hf O Hf O O Sc O O O Sc O O W O O O O Sc O O O O O O W W O O Sc O W", "tags": "00101001100001000111111100000101000011100011011011010110011001000110111021122122111211212121211222121211122111121121221122221122221212211212122111111111111111111111111111", "positions_angstrom": [[4.132, 8.754, 6.056], [2.688, 8.373, 5.355], [8.71, 9.919, 12.608], [7.721, 10.191, 6.418], [7.611, 8.816, 12.135], [3.812, 10.216, 6.664], [1.936, 1.716, 6.175], [4.585, 1.819, 10.302], [2.247, 8.203, 12.098], [5.612, 3.394, 6.768], [0.353, 2.418, 8.265], [10.269, 0.332, 6.771], [8.254, 7.881, 8.592], [9.441, 2.932, 10.435], [8.756, 3.938, 8.027], [3.432, 5.638, 8.475], [9.342, 2.672, 8.858], [2.116, 2.299, 10.9], [2.507, 5.366, 14.939], [6.738, 2.962, 10.852], [2.128, 6.549, 11.873], [4.73, 4.493, 10.517], [8.167, 2.914, 12.87], [1.642, 6.296, 10.329], [0.407, 1.832, 6.726], [3.043, 1.366, 8.444], [9.001, 9.326, 8.575], [4.945, 4.82, 6.345], [0.233, 7.231, 5.676], [1.025, 5.967, 12.871], [9.237, 6.753, 6.115], [3.547, 7.91, 9.882], [8.638, 3.799, 6.4], [2.546, 6.866, 9.1], [3.883, 5.871, 6.92], [1.753, 7.31, 6.202], [1.013, 5.994, 14.518], [6.546, 2.962, 12.496], [4.559, 9.484, 11.974], [9.83, 2.774, 5.899], [2.514, 5.866, 6.024], [5.71, 3.415, 8.373], [0.124, 2.183, 12.665], [1.794, 2.016, 12.461], [7.04, 8.724, 6.198], [5.886, 4.466, 12.861], [3.78, 1.839, 15.282], [8.46, 1.379, 8.38], [5.423, 3.154, 9.932], [10.156, 9.34, 12.868], [4.424, 7.41, 6.944], [7.452, 7.31, 11.571], [5.634, 8.903, 5.394], [5.044, 5.43, 11.792], [9.185, 2.168, 11.827], [9.16, 6.843, 7.738], [8.917, 5.226, 5.687], [3.082, 1.301, 10.022], [8.075, 7.289, 10.075], [3.354, 1.25, 6.876], [6.888, 8.104, 7.72], [8.179, 6.318, 12.687], [7.098, 3.296, 6.103], [4.581, 2.198, 6.364], [8.854, 0.055, 7.53], [2.351, 0.587, 12.887], [2.219, 3.139, 13.592], [1.863, 7.658, 7.822], [5.947, 6.727, 11.45], [3.581, 5.929, 12.264], [3.349, 9.008, 11.079], [8.114, 7.74, 5.452], [8.971, 2.359, 24.526], [3.701, 4.078, 20.41], [6.867, 1.521, 16.01], [6.162, 2.357, 24.576], [8.972, 5.861, 24.523], [8.278, 7.575, 18.412], [1.232, 4.108, 22.764], [3.727, 9.358, 24.527], [0.822, 7.525, 14.972], [0.162, 8.004, 19.286], [9.715, 7.972, 17.137], [10.266, 11.106, 24.152], [8.916, 1.125, 18.539], [1.105, 2.394, 19.524], [3.722, 2.364, 24.522], [1.824, 3.247, 16.334], [7.599, 2.359, 23.053], [4.978, 3.368, 19.066], [3.763, 7.607, 22.567], [2.646, 9.129, 20.798], [8.978, 9.36, 24.526], [3.457, 9.702, 17.68], [2.668, 7.43, 18.791], [3.719, 5.862, 24.527], [6.161, 5.857, 24.577], [3.757, 4.115, 22.567], [9.239, 4.422, 17.031], [5.016, 7.608, 24.153], [5.706, 4.901, 18.176], [2.35, 5.859, 23.051], [8.823, 4.075, 20.395], [8.851, 7.481, 20.344], [3.771, 7.458, 20.523], [6.482, 4.108, 22.763], [10.269, 7.608, 24.148], [0.676, 9.404, 17.169], [3.048, 9.653, 14.911], [7.714, 2.41, 20.882], [10.196, 2.542, 20.853], [9.008, 4.107, 22.569], [1.15, 5.95, 19.127], [1.586, 9.472, 19.098], [7.599, 5.859, 23.052], [2.557, 0.507, 16.227], [9.011, 11.107, 22.569], [0.912, 5.859, 24.574], [7.741, 5.845, 20.901], [8.968, 0.762, 20.462], [0.912, 2.357, 24.58], [6.168, 9.36, 24.578], [6.485, 11.107, 22.76], [5.011, 4.109, 24.15], [4.889, 5.796, 19.786], [8.719, 9.752, 16.408], [6.487, 7.61, 22.766], [5.019, 11.107, 24.151], [1.235, 11.109, 22.764], [3.762, 11.105, 22.57], [0.444, 10.749, 20.075], [9.012, 7.61, 22.566], [10.197, 5.769, 20.422], [2.354, 9.36, 23.053], [2.348, 2.359, 23.053], [2.218, 4.2, 19.01], [2.521, 5.869, 20.92], [1.238, 7.61, 22.758], [8.556, 7.299, 15.452], [10.262, 4.107, 24.153], [2.578, 2.443, 20.86], [7.603, 9.359, 23.054], [0.918, 9.357, 24.576], [8.17, 9.365, 20.824], [4.415, 0.227, 13.512], [8.188, 10.655, 13.974], [5.283, 8.55, 19.542], [6.252, 9.526, 17.145], [0.264, 2.795, 14.74], [6.013, 6.794, 14.517], [10.187, 3.797, 18.681], [7.179, 10.423, 15.531], [-0.094, 4.863, 14.975], [5.135, 6.892, 17.28], [-0.002, 6.063, 17.374], [7.616, 4.717, 15.569], [10.025, 0.734, 17.056], [5.772, 9.752, 14.659], [2.673, 10.283, 10.348], [0.843, 0.823, 15.217], [4.498, 4.255, 16.45], [7.68, 4.529, 18.377], [1.584, 1.105, 17.983], [7.589, 6.165, 14.492], [4.937, 8.575, 17.816], [5.628, 1.815, 13.07], [8.754, 0.649, 11.526], [1.317, 9.285, 13.903], [9.57, 2.622, 16.228], [3.213, 3.67, 15.37]]}, "run_times": ["melt and quench of 2 cells with the learned potential PET-MAD, 64 runs (170 atoms): 4,254 to 5,451 s each on 4 vCPUs (AMD EPYC).", "r²SCAN relaxation, 128 runs (170 atoms): 150 to 1,060 s each on 16 vCPUs (AMD EPYC, Intel Xeon).", "HSE06 single point, 4 runs (170 atoms): 448 to 1,343 s each on 16 vCPUs (AMD EPYC, Intel Xeon)."]}